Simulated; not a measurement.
{"formula": "Rb2PtBrCl3", "space_group": "Amm2", "property": "refractive index and optical absorption", "method": {"name": "r²SCAN+rVV10 by independent particles, moved to HSE06's gap, without excitons, local fields, phonons or spin–orbit coupling", "program": "dft", "known_error": "In our tests on 54 crystals with direct gaps over 1.2 eV, it missed the refractive index measured below the gap by 3% on average, while Abbe numbers were about a quarter too high, and absorption near the edge was often only half the measured."}, "notes": ["If p, d or f levels of Pt form a band edge, spin–orbit coupling mixes them, which can brighten a weak or forbidden transition, though not one that parity forbids, and can shrink the spread between polarisations.", "If this gap lies between the filled and the empty d levels of Pt, excitations within that shell can absorb light far below it.", "The onsets share the error of HSE06's gap. We have no test on such crystals, and in our tests on nine compounds of Pd, Pt or Ir without moments, none an oxide, fluoride or chloride, HSE06 missed the measured gap by 0.3 eV on average, either way.", "Coordinates of k are in the reciprocal axes of the conventional cell.", "The remaining notes are on the crystal's structure and ground state.", "In our tests on compounds of Rh, Ir, Pd, Pt or Au with oxygen or a halogen, the gap in r²SCAN+rVV10 was typically 30 to 50% narrower than HSE06's, which may itself be too wide.", "With spin–orbit coupling a gap in r²SCAN+rVV10 is usually too narrow, so it needn't be nearer the real one than the gap without."], "caution": "Some of these results are doubtful; see the notes after them.", "structure": {"cell": {"a": 4.365, "b": 10.426, "c": 9.891}, "sites": [["Rb", "4d", 0, 0.2402, 0], ["Pt", "2b", 0.5, 0, 0.2517], ["Br", "2b", 0.5, 0, 0.4984], ["Cl", "2b", 0.5, 0, 0.0161], ["Cl", "4e", 0.5, 0.222, 0.2509]], "relaxed_in": "r²SCAN+rVV10", "starting_structure": "a calculated one, made by putting other elements into a structure from the Materials Project or the Crystallography Open Database and relaxing it with the learned potential PET-OMat"}, "values": {"refractive_index_at_long_wavelengths": 1.74, "electronic_permittivity": 3.02, "refractive_index_at_589_nm": 1.77, "refractive_index_at_589_nm_by_polarisation": {"along a": 1.65, "along b": 1.81, "along c": 1.85}, "birefringence_at_long_wavelengths": 0.173, "birefringence_at_589_nm": 0.193, "abbe_number": 31, "onset_of_direct_absorption_at_1_per_μm_eV": 4.98, "onset_above_band_gap_eV": 1.73, "onset_of_direct_absorption_at_10_per_μm_eV": 5.15, "direct_absorption_at_589_nm_per_μm": 0, "efficiency_of_an_ideal_solar_cell_0.5_μm_thick_by_direct_absorption_percent": 0.1}, "ground_state": {"method": "r²SCAN+rVV10", "program": "dft", "energy_above_hull_meV_per_atom": 35, "magnetic_order": "none"}, "notes_on_the_results": {"notes": ["Every transition is moved up by 1.19 eV, which makes the least direct gap 3.24 eV, as in HSE06. That is also its band gap.", "The transition across r²SCAN+rVV10's least direct gap, at the zone-boundary point k = (0, 1, 0), is forbidden or nearly so: its Kane energy 2|p|²/m is under 0.01 eV. The first transition at that point whose mean Kane energy is 1 eV or more lies 2.34 eV higher.", "Direct absorption that is under 1 per μm, but can still matter in a thick piece, begins at the least direct gap of 3.24 eV.", "Some polarisation reaches 1 per μm at 4.95 eV, and at 5.58 eV all of them do, a spread of 0.63 eV. By axis, it is first reached at 5.58 eV along a, 4.96 eV along b and 4.95 eV along c. In between, the strongest absorption falls back to 0.13 per μm, at 5.30 eV.", "Up to 10 eV, the mean ε₂, smoothed by 0.1 eV, has peaks of 0.50 at 5.2 eV, 3.0 at 5.7 eV and 3.7 at 6.8 eV.", "Spin–orbit coupling, which is left out, narrows the least direct gap by 0.21 eV, and may move the onsets by as much."]}, "run_times": {"this_property": ["HSE06 single point with band energies (7 atoms, 54 k-points, bands at 4 k-points): 19 s on 16 vCPUs (Intel Xeon).", "r²SCAN+rVV10 single point with independent-particle optics (7 atoms, 72 k-points, 36-point k-mesh for the optics, 77 bands, k·p interpolation between the k-points): 59 s on 4 vCPUs (Intel Xeon).", "r²SCAN+rVV10 single point with independent-particle optics (7 atoms, 72 k-points, 1 k-point for the optics, 20 empty bands): 41 s on 4 vCPUs (Intel Xeon).", "Together these used 12 vCPU-minutes."]}}